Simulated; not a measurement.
{"formula": "SrNi2AsN", "space_group": "Cmcm", "property": "band gap", "method": {"name": "HSE06, without phonons or spin–orbit coupling", "program": "dft", "known_error": "In our tests HSE06 left no gap in two magnets that are measured to have one of about 1 eV or more."}, "notes": ["The calculation keeps the crystal's symmetry, so it could miss a gap that needs orbitals or charges to order, or atoms to pair.", "The remaining notes are on the crystal's structure and ground state.", "r²SCAN can give a metal moments that are too large, or that the real one lacks, and can choose the wrong order."], "caution": "The crystal's structure or ground state is in some doubt; see the notes after the results.", "values": {"band_gap_eV": 0.0, "sizes_of_the_largest_moments_within_atomic_spheres_μB": {"Ni": 1.02, "N": 0.55}}, "structure": {"cell": {"a": 3.873, "b": 11.157, "c": 6.847}, "sites": [["Sr", "4c", 0, 0.4558, 0.25], ["Ni", "8f", 0, 0.1592, 0.0565], ["As", "4c", 0, 0.7304, 0.25], ["N", "4a", 0, 0, 0]], "relaxed_in": "r²SCAN", "starting_structure": "a calculated one from the Alexandria database"}, "ground_state": {"method": "r²SCAN", "program": "dft", "energy_above_hull_meV_per_atom": 71, "band_gap_eV": 0.0, "magnetic_order": "antiferromagnetic"}, "notes_on_the_results": {"notes": ["The remaining notes are on the crystal's structure and ground state.", "In its magnetic order, a distortion shifts atoms by up to 0.01 Å, which is averaged out in the structure that is given."]}, "run_times": {"this_property": ["HSE06 single point with band energies, 2 runs (20 atoms, 48 k-points, bands at 14 k-points, spin-polarised): 1.7 to 2.1 min each on 16 vCPUs (AMD EPYC).", "PBEsol+U single point, 2 runs (20 atoms, 12 k-points, spin-polarised): 11 to 12 s each on 4 vCPUs (Intel Xeon).", "PBEsol+U search for the lowest filling of the orbitals (20 atoms, 12 k-points, spin-polarised, light settings): 37 s on 4 vCPUs (Intel Xeon).", "Together these used 66 vCPU-minutes."]}}